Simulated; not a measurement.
{"formula": "Ca5Cu2Ir2O12", "space_group": "P1", "property": "magnetic ground state among collinear orders", "method": {"name": "r²SCAN+U (U = 3 eV on Cu)", "program": "dft", "known_error": "It can choose the wrong order, or give one to a crystal that really has none, and on three antiferromagnets of divalent Cu in our tests, r²SCAN with a U made the strongest coupling 1.3 to 1.9 times the measured one. Its competing phases and elements may have used any of our builds. Put on one zero, their energies agreed within 0.13 meV per atom in nine of ten, but about one magnetic run in fifty ended in another state."}, "notes": ["The moments are spins alone, and a site's is that within a sphere whose radius is about 0.4 of its atom's shortest bond. That holds only a third to three quarters of a 4d or 5d ion's spin.", "A label such as Cu1 counts that element's sites, in the structure's order.", "The values with spin–orbit coupling rest on a further run, with no atom moved and the spins started along c. All the others leave it out.", "With spin–orbit coupling a gap in r²SCAN+U is usually too narrow, so it needn't be nearer the real one than the gap without.", "The magnetic orders were compared without spin–orbit coupling, which is strong on Ir, and can change which is lowest.", "Where Cu is beyond divalent, the gap and the moments can be false: r²SCAN with a U gave both to LaCuO₃, whose films are paramagnetic metals (Wang et al., arXiv:2504.07369, 2025)."], "caution": "Some of these results are doubtful; see the notes after them.", "structure": {"cell": {"a": 6.431, "b": 6.493, "c": 6.44, "alpha": 91.56, "beta": 92.22, "gamma": 90.66}, "sites": [["Ca", "1a", 0, 0, 0], ["Ca", "1a", 0.1319, 0.8517, 0.4848], ["Ca", "1a", 0.4975, 0.118, 0.8657], ["Ca", "1a", 0.6449, 0.6181, 0.6958], ["Ca", "1a", 0.7933, 0.4844, 0.2017], ["Cu", "1a", 0.216, 0.4745, 0.7562], ["Cu", "1a", 0.5594, 0.0047, 0.4096], ["Ir", "1a", 0.3872, 0.728, 0.0907], ["Ir", "1a", 0.8876, 0.2338, 0.5974], ["O", "1a", 0.1035, 0.6829, 0.1558], ["O", "1a", 0.1751, 0.1769, 0.7137], ["O", "1a", 0.2962, 0.7676, 0.7924], ["O", "1a", 0.3505, 0.0192, 0.1839], ["O", "1a", 0.4358, 0.4489, 0.9716], ["O", "1a", 0.4942, 0.7128, 0.3826], ["O", "1a", 0.5994, 0.2894, 0.5055], ["O", "1a", 0.6713, 0.7986, 0.0214], ["O", "1a", 0.7823, 0.9493, 0.6369], ["O", "1a", 0.8204, 0.2995, 0.8849], ["O", "1a", 0.9436, 0.1559, 0.3207], ["O", "1a", 0.9768, 0.5267, 0.5626]], "relaxed_in": "r²SCAN+U (U = 3 eV on Cu)", "starting_structure": "a calculated one from the Materials Project"}, "values": {"magnetic_order": "ferrimagnetic", "kind_of_order_is_decided_in_this_method": true, "net_moment_μB_per_formula_unit": 0.0, "site_moments_μB": {"Cu1": 0.65, "Cu2": -0.64, "Ir1": -0.78, "Ir2": 0.75, "O1": -0.25, "O2": 0.13, "O3": 0.05, "O4": -0.13, "O6": -0.14, "O8": -0.15, "O9": -0.04, "O10": 0.15, "O11": 0.26, "O12": 0.12}, "with_spin_orbit": {"sizes_of_spin_moments_μB": {"Cu": 0.64, "Ir": 0.7, "O": {"from": 0.02, "to": 0.25}}, "net_spin_moment_μB_per_formula_unit": 0.12}, "without_it_on_the_same_k_points": {"sizes_of_spin_moments_μB": {"Cu": 0.64, "Ir": 0.76, "O": {"from": 0.01, "to": 0.26}}, "net_spin_moment_μB_per_formula_unit": 0.0}, "list_of_orders": [{"order": "the ground state's order (spins opposed in none of the Cu1–Ir2 pairs at 2.76 Å, all of the Cu2–Ir2 pairs at 2.78 Å, none of the Cu2–Ir1 pairs at 2.88 Å, all of the Cu1–Cu2 pairs at 4.39 Å and all at 4.73 Å)", "energy_meV_per_magnetic_atom": -26}, {"order": "spins opposed in none of the Cu1–Ir2 pairs at 2.76 Å, all of the Cu2–Ir2 pairs at 2.78 Å, none of the Cu2–Ir1 pairs at 2.88 Å, all of the Cu1–Cu2 pairs at 4.39 Å and none at 4.73 Å", "energy_meV_per_magnetic_atom": -24}, {"order": "spins opposed in none of the Cu1–Ir2 pairs at 2.76 Å, all of the Cu2–Ir2 pairs at 2.78 Å, none of the Cu2–Ir1 pairs at 2.88 Å, none of the Cu1–Cu2 pairs at 4.39 Å and all at 4.73 Å", "energy_meV_per_magnetic_atom": -21}, {"order": "spins opposed in all of the Cu1–Ir2 pairs at 2.76 Å, all of the Cu2–Ir2 pairs at 2.78 Å, none of the Cu2–Ir1 pairs at 2.88 Å, all of the Cu1–Cu2 pairs at 4.39 Å and none at 4.73 Å", "energy_meV_per_magnetic_atom": -21}, {"order": "Cu opposed to Ir (spins opposed in all of the Cu1–Ir2 pairs at 2.76 Å, all of the Cu2–Ir2 pairs at 2.78 Å, all of the Cu2–Ir1 pairs at 2.88 Å, none of the Cu1–Cu2 pairs at 4.39 Å and none at 4.73 Å)", "energy_meV_per_magnetic_atom": -12.1}, {"order": "parallel spins", "energy_meV_per_magnetic_atom": 0}]}, "ground_state": {"method": "r²SCAN+U", "program": "dft", "energy_above_hull_meV_per_atom": 86}, "notes_on_the_results": {"notes": ["By their coarse meshes of k-points, the list's energies can be several meV off.", "Its opposed Cu and Ir moments are equal, as in an antiferromagnet, and it counts as ferrimagnetic only because no symmetry relates their sites. Spins are parallel out to 2.76 Å, and opposed in all of the Cu2–Ir2 pairs at 2.79 Å and in all of the Cu1–Ir1 pairs at 2.85 Å.", "This is the lowest state found from 34 collinear starts. The list's distances and energies, per Cu or Ir atom, are from rougher runs with fewer k-points, on the structure relaxed from parallel spins. With the two compared states relaxed and with the full k-points, this state lies 28 meV per Cu or Ir atom below parallel spins. The list leaves out further states, from −21 up. In the list, the state at 0 is a metal.", "The electrons with a U may settle in several states, and this is the lowest that a search found in this cell.", "The crystal has moments on Ir, which has no U, and in our tests on such compounds the gap in r²SCAN+U was typically a third of HSE06's."]}}